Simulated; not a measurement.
{"formula": "Ba7Ca2Mn3V2O20", "space_group": "R-3m", "property": "electric field gradients and quadrupole couplings", "method": {"name": "r²SCAN+U (U = 1.7 eV on Mn and 1 eV on V)", "program": "dft", "known_error": "In our tests on 74 crystals, none a known magnet or with a U, 83 quadrupole couplings lay typically 10% from the measured ones, but small ones can be far off, and in four salts with nearly degenerate d orbitals Fe's Mössbauer splittings were mostly 1.6 to 3 times too large."}, "notes": ["The gradients are for atoms at rest. Vzz is the tensor's principal value of largest size. A coupling is the size of eQVzz/h, for the isotope's tabulated quadrupole moment Q (Stone, IAEA, INDC(NDS)-0833, 2021). A site's number counts its element's sites in the structure's order.", "The gradients are those of the magnetic state, whose order, uneven filling of the orbitals or slight distortion can give a site a gradient or an asymmetry that the structure's symmetry forbids. Where it makes a site's atoms differ, the largest is given. An NQR line leaves out the hyperfine field of that order, which would split it.", "The remaining notes are on the crystal's structure and ground state.", "In our tests on oxides, the gap in r²SCAN with a U missed measured ones by 0.5 eV on average, and was about as often too wide as too narrow.", "r²SCAN+U can choose the wrong magnetic order, or give one to a crystal that really has none."], "caution": "Some of these results are doubtful; see the notes after them.", "values": {"sites": {"Ba1": {"Vzz_1e21_V_per_m2": -17.8, "asymmetry": 0.0, "isotope": "137Ba", "quadrupole_coupling_size_MHz": 101, "highest_NQR_line_MHz": 50.7}, "Ba2": {"Vzz_1e21_V_per_m2": 6.5, "asymmetry": 0.0, "isotope": "137Ba", "quadrupole_coupling_size_MHz": 37.1, "highest_NQR_line_MHz": 18.5}, "Ba3": {"Vzz_1e21_V_per_m2": 12.2, "asymmetry": 0.0, "isotope": "137Ba", "quadrupole_coupling_size_MHz": 69.5, "highest_NQR_line_MHz": 34.8}, "Ba4": {"Vzz_1e21_V_per_m2": -17.1, "asymmetry": 0.0, "isotope": "137Ba", "quadrupole_coupling_size_MHz": 97.6, "highest_NQR_line_MHz": 48.8}, "Ca": {"Vzz_1e21_V_per_m2": -0.76, "asymmetry": 0.01, "isotope": "43Ca", "quadrupole_coupling_size_MHz": 0.749, "highest_NQR_line_MHz": 0.16}, "Mn1": {"Vzz_1e21_V_per_m2": -1.43, "asymmetry": 0.01, "isotope": "55Mn", "quadrupole_coupling_size_MHz": 11.4, "highest_NQR_line_MHz": 3.42}, "Mn2": {"Vzz_1e21_V_per_m2": -0.93, "asymmetry": 0.0, "isotope": "55Mn", "quadrupole_coupling_size_MHz": 7.44, "highest_NQR_line_MHz": 2.23}, "V": {"Vzz_1e21_V_per_m2": -1.66, "asymmetry": 0.0, "Vzz_axis": "along c (towards a neighbouring O)", "isotope": "51V", "quadrupole_coupling_size_MHz": 2.09, "highest_NQR_line_MHz": 0.448}, "O1": {"Vzz_1e21_V_per_m2": 0.48, "asymmetry": 0.0, "isotope": "17O", "quadrupole_coupling_size_MHz": 0.297, "highest_NQR_line_MHz": 0.089}, "O2": {"Vzz_1e21_V_per_m2": -6.45, "asymmetry": 0.14, "isotope": "17O", "quadrupole_coupling_size_MHz": 3.99, "highest_NQR_line_MHz": 1.19}, "O3": {"Vzz_1e21_V_per_m2": 5.88, "asymmetry": 0.08, "isotope": "17O", "quadrupole_coupling_size_MHz": 3.64, "highest_NQR_line_MHz": 1.09}, "O4": {"Vzz_1e21_V_per_m2": -1.22, "asymmetry": 0.99, "isotope": "17O", "quadrupole_coupling_size_MHz": 0.758, "highest_NQR_line_MHz": 0.201}}}, "structure": {"cell": {"a": 5.839, "c": 51.516}, "sites": [["Ba", "3a", 0, 0, 0], ["Ba", "6c", 0, 0, 0.1456], ["Ba", "6c", 0, 0, 0.2264], ["Ba", "6c", 0, 0, 0.3885], ["Ca", "6c", 0, 0, 0.0746], ["Mn", "3b", 0, 0, 0.5], ["Mn", "6c", 0, 0, 0.451], ["V", "6c", 0, 0, 0.3029], ["O", "6c", 0, 0, 0.3355], ["O", "18h", 0.1462, 0.8538, 0.4768], ["O", "18h", 0.1527, 0.8473, 0.5689], ["O", "18h", 0.1594, 0.8406, 0.7088]], "relaxed_in": "r²SCAN+U (U = 1.7 eV on Mn and 1 eV on V)", "starting_structure": "a calculated one from the Materials Project"}, "ground_state": {"method": "r²SCAN+U", "program": "dft", "energy_above_hull_meV_per_atom": 0, "magnetic_order": "antiferromagnetic"}, "notes_on_the_results": {"notes": ["By Löwdin's projections, V's d orbitals hold 3.29 electrons, and dxy + dx²−y² − (dxz + dyz)/2 − dz² is −0.07, with z along the axis of Vzz. These counts move charge from anions to cations, so they compare only between sites with like neighbours, and to about 0.03 electron. A positive imbalance makes Vzz more positive, but uneven p orbitals, which aren't counted, often outweigh it.", "Where the asymmetry is near 1, Vzz's sign and axis say little."]}, "run_times": {"this_property": ["r²SCAN+U single point with electric field gradients (68 atoms, 50 k-points, spin-polarised): 6.3 min on 16 vCPUs (AMD EPYC).", "r²SCAN+U single point (68 atoms, 50 k-points, spin-polarised): 4.6 min on 16 vCPUs (AMD EPYC).", "Together these used 2.9 vCPU-hours."]}}